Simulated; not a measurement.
{"formula": "CaMg2Au6", "space_group": "Immm", "property": "plasma frequency and Fermi velocity", "method": {"name": "r²SCAN", "program": "The DFT code and BoltzTraP2 26.3.1", "known_error": "In our tests on 28 metals, its plasma frequencies missed the measured ones by 13% in the median and were mostly too high, most of all in the magnets Fe and FeSn, at 1.7 and 2.6 times the measured."}, "notes": ["BoltzTraP2 interpolated the bands from 3952 irreducible k-points. The sums over the Fermi surface are at 300 K, without spin–orbit coupling. The plasma frequency is Drude's, unscreened. All electrons are taken to have one mean free path λ, which isn't calculated. Correlations that make electrons heavier are left out."], "values": {"plasma_frequency_eV": 5.8, "rms_fermi_velocity_1e5_m_per_s": 8.85, "resistivity_times_mean_free_path_1e-16_ohm_m2": 14.1, "lowest_plasma_frequency_eV": 4.75, "highest_plasma_frequency_eV": 6.42, "resistivity_times_mean_free_path_along_best_axis_1e-16_ohm_m2": 12.0, "resistivity_times_mean_free_path_along_worst_axis_1e-16_ohm_m2": 18.7}, "structure": {"cell": {"a": 3.378, "b": 7.633, "c": 13.977}, "sites": [["Ca", "2a", 0, 0, 0], ["Mg", "4j", 0.5, 0, 0.3571], ["Au", "4h", 0, 0.1754, 0.5], ["Au", "8l", 0, 0.3171, 0.3223]], "relaxed_in": "r²SCAN", "starting_structure": "a calculated one from the Alexandria database"}, "ground_state": {"method": "r²SCAN", "program": "dft", "energy_above_hull_meV_per_atom": 93, "magnetic_order": "none"}, "notes_on_the_results": {"notes": ["The plasma frequency is 6.42 eV along b, 6.09 along c and 4.75 along a, with a root mean square of 5.80. On their own k-mesh, these sums have 0.33 states per eV and atom at the Fermi level.", "The resistivity times λ is 12.0 × 10⁻¹⁶ Ω m² along b, 13.2 along c and 18.7 along a, with a harmonic mean of 14.1."]}, "run_times": {"this_property": ["r²SCAN single point with band energies (9 atoms, 225 k-points, bands at 96 k-points): 35 s on 4 vCPUs (Intel Xeon).", "r²SCAN single point with band energies, 12 runs (9 atoms, 225 k-points): from 6 s (bands at 210 k-points) to 44 s (bands at 988 k-points) on 16 vCPUs, summing to 4.6 min.", "BoltzTraP2, band interpolation and Boltzmann transport, 4 runs (9 atoms, 4 bands): from 7 s (96 irreducible k-points) to 16 s (1,483 irreducible k-points) on 4 vCPUs (AMD EPYC), summing to 42 s.", "BoltzTraP2, band interpolation and Boltzmann transport (9 atoms, 4 bands, 3,952 irreducible k-points): 66 s on 32 vCPUs (AMD EPYC).", "Together these used 1.9 vCPU-hours."]}}